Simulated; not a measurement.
{"formula": "AgFeO2", "space_group": "C2/c", "property": "refractive index and optical absorption", "method": {"name": "r²SCAN+U by independent particles, moved to HSE06's gap, without excitons, local fields, phonons or spin–orbit coupling", "program": "dft", "known_error": "We have no test on magnets, and in our tests on 54 other crystals with direct gaps over 1.2 eV, it missed the refractive index measured below the gap by 3% on average."}, "notes": ["In a magnet one shift for all transitions is crude, and those within an ion's own shell, which colour many such crystals, are missing. Its magnetic order, with its orbitals, has less symmetry than the given structure, and so adds to any difference between polarisations. Domains, or warmth, would average that part out.", "The onsets share the error of HSE06's gap. In our tests on 44 magnetic insulators of 3d metals, HSE06 missed the measured gap, mostly an edge of absorption, by 0.7 eV on average, and was usually too wide.", "The remaining notes are on the crystal's structure and ground state.", "A non-collinear magnetic order, of which none was calculated, may be lower.", "In our tests on oxides, the gap in r²SCAN with a U missed measured ones by 0.5 eV on average, and was about as often too wide as too narrow.", "r²SCAN+U can choose the wrong magnetic order, or give one to a crystal that really has none."], "structure": {"cell": {"a": 12.737, "b": 3, "c": 5.426, "beta": 108.12}, "sites": [["Ag", "4a", 0, 0, 0], ["Fe", "4c", 0.25, 0.25, 0], ["O", "8f", 0.1654, 0.2414, 0.6073]], "relaxed_in": "r²SCAN+U (U = 2.5 eV on Fe)", "starting_structure": "a calculated one from the Alexandria database"}, "values": {"refractive_index_at_long_wavelengths": 2.47, "electronic_permittivity": 6.08, "refractive_index_at_589_nm": 2.69, "refractive_index_at_589_nm_by_polarisation": {"along b": 2.63, "nearly perpendicular to the bc plane": 2.64, "at 4° from c": 2.79}, "birefringence_at_long_wavelengths": 0.119, "birefringence_at_589_nm": 0.161, "abbe_number": null, "onset_of_direct_absorption_at_1_per_μm_eV": 2.48, "onset_above_band_gap_eV": 0.32, "onset_of_direct_absorption_at_10_per_μm_eV": 2.93, "direct_absorption_at_589_nm_per_μm": 0, "efficiency_of_an_ideal_solar_cell_0.5_μm_thick_by_direct_absorption_percent": 11.1}, "ground_state": {"method": "r²SCAN+U", "program": "dft", "energy_above_hull_meV_per_atom": 54, "magnetic_order": "antiferromagnetic"}, "notes_on_the_results": {"notes": ["Every transition is moved up by 0.87 eV, which makes the least direct gap 2.34 eV, as in HSE06. The band gap in HSE06 is 2.16 eV, and without phonons nothing is absorbed between the two.", "The transition across r²SCAN+U's least direct gap is forbidden or nearly so: its Kane energy 2|p|²/m is under 0.01 eV. The first transition at that point whose mean Kane energy is 1 eV or more lies 1.84 eV higher.", "The polarisations' onsets lie close together: their spread, from where one reaches 1 per μm to where all do, is 0.07 eV.", "Up to 9 eV, the mean ε₂, smoothed by 0.1 eV, has a peak of 8.0 at 5.9 eV.", "The mean index rises by 0.3535 from 656 to 486 nm, for an Abbe number of 4.8, which doesn't count, since the crystal absorbs at or near those wavelengths.", "Sunlight (AM1.5G) offers 11.4 mA/cm² above the band gap of 2.16 eV, of which a film 500 nm thick on a mirror, with no reflection at its front, absorbs 6.6 by direct transitions. With only the radiative loss of a perfect absorber with that gap, a film's efficiency would be 11.1%.", "The remaining notes are on the crystal's structure and ground state.", "The crystal lies 54 meV per atom above another structure of this formula, a measured one (COD 4331398) in space group R-3m."]}, "run_times": {"this_property": ["HSE06 single point with band energies (16 atoms, 48 k-points, bands at 6 k-points, spin-polarised): 63 s on 16 vCPUs (AMD EPYC).", "r²SCAN+U single point with independent-particle optics (16 atoms, 225 k-points, 159 bands, k·p interpolation between the k-points, spin-polarised): 2.4 min on 16 vCPUs (AMD EPYC).", "r²SCAN+U single point with independent-particle optics (16 atoms, 225 k-points, 1 k-point for the optics, 41 empty bands, spin-polarised): 62 s on 16 vCPUs (Intel Xeon).", "Together these used 71 vCPU-minutes."]}}